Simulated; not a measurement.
{"material": "amorphous SiO₂/largely crystalline HfO₂ with an oxide layer of 75% Lu and 25% Zr", "family": "dipole layers between amorphous silica and largely crystalline hafnia", "design": {"dopant": "Lu", "codopant": "Zr", "share": 25}, "added_cations_1e14_per_cm2": {"Lu": 5.44, "Zr": 1.81}, "method": "Learned potentials made this structure. NEP89 quenched the two films, and PET-MAD relaxed them, and then, with every mass set to 25 u, melted the middle of the stack at 5000 K, held it at 3200 K for 4.5 ps, cooled it to 1400 K in 9 ps and then to 100 K, and relaxed it. r²SCAN at 500 eV (PAW, Γ point, dipole correction) then relaxed it for up to 12 steps, towards 0.12 eV/Å. Atoms tagged 0 stayed where the potentials put them, and those tagged 2 moved as one body. The undoped stacks' and crystalline oxides' values were calculated beforehand in the DFT code, with the same PAW files. A threshold shift is the vacuum step of a blank, which is the same stack with a layer of HfO₂, less this stack's.", "check_against_measurements": "This method missed its check: for six elements, differences between mean shifts were 0.32 V off, where 0.25 was allowed and predicting no change gives 0.44. That supports a large change's direction, and not its size. The other quantities are unchecked. No measured shift was compared for Lu. No measured shift was compared for Zr.", "limits": "There is no silicon channel, gate metal or fixed charge, and the layer was put at the interface by hand. The potentials have no explicit long-range electrostatics. PET-MAD's energies favour large dipoles more than r²SCAN's do, so it probably exaggerates differences between layers. The slab's free faces can set its gap. The melt's height is fixed by an assumed volume for each oxide, which the added thickness mostly repeats.", "note": "This is one small glass. Its step scatters from glass to glass by 0.6 to 1.2 V, depending on the layer, so only the mean of many is a prediction. A state's shares are as the DFT code divides it among the atoms, and another division would give other shares.", "zero_of_the_shifts": "The blank only adds HfO₂ to HfO₂, which should shift nothing, yet its vacuum step lies 0.26 ± 0.05 V from that of the stack with no layer, for an unknown cause. So the zero of these shifts is unsure by about that much, and those from the blank were mostly more negative than the measured ones. This layer's mean shift is negative from the blank and positive from the stack with no layer, so the calculation doesn't show which way it moves a threshold.", "threshold_shift_of_all_cells_V": {"mean": -0.255, "standard_error": 0.071, "cells": 127, "mean_from_the_stack_with_no_layer": 0.009}, "r2SCAN": {"vacuum_step_hafnia_less_silica_eV": -2.687, "slab_gap_eV": 3.721, "highest_filled_state_shares": {"O": 0.92, "Si": 0.03, "Hf": 0.0, "Lu": 0.05, "Zr": 0.0}, "lowest_empty_state_shares": {"O": 0.39, "Si": 0.0, "Hf": 0.61, "Lu": 0.0, "Zr": 0.0}, "threshold_shift_V": 0.829, "largest_force_left_eV_per_angstrom": 0.177, "dopants": {"Lu": {"effective_coordination_number": 5.29, "oxygen_bond_angstrom": 2.209, "share_of_its_oxygens_on_Si": 0.63, "share_of_its_oxygens_on_Hf": 0.47}, "Zr": {"effective_coordination_number": 4.91, "oxygen_bond_angstrom": 2.068, "share_of_its_oxygens_on_Si": 0.73, "share_of_its_oxygens_on_Hf": 0.18}}, "Si_O_Si_bridges": 37, "oxygens_on_one_Si": 22, "O_O_bonds": 0}, "structure_from_the_learned_potentials": {"cell_angstrom": [10.5, 10.5, 29.0], "elements": "O O Si O Si O O O O O Si Si O O O O O O O Si O O Si O O O O O Si O O O O Si O Si O Si O O Si O O O Si O O O Si O Si Si Si Si Si O O O O O O O O O Si Si Si Si O Si O Si Hf O O O Hf Hf O O O O O O Hf Hf O O O O O O O O O O O O O O O Hf Hf O O Hf Hf O O Hf Hf O O O Hf O O Hf Hf Hf O Hf O O O O O Hf O O Hf Hf O Hf O O O O Hf Hf O O Hf Hf O O Lu Zr O O O O O O Lu O Lu O Lu O Zr O O Lu Lu", "tags": "000100110111100000111011001101010000010101100100101111111100111110000000112212212121222121111221222222112111122221221122112121122211211112121112111111111111111111111", "positions_angstrom": [[3.497, 2.172, 6.177], [4.709, 10.22, 8.504], [0.591, 2.062, 8.539], [7.477, 2.588, 9.101], [2.102, 1.363, 6.187], [1.678, 7.81, 5.079], [0.646, 2.156, 10.154], [3.328, 0.203, 10.923], [9.574, 1.588, 8.195], [8.881, 0.674, 10.43], [6.088, 3.384, 9.107], [0.72, 6.592, 11.861], [5.685, 3.643, 10.615], [1.025, 2.388, 5.522], [9.637, 4.157, 6.27], [4.038, 8.484, 5.731], [7.383, 0.137, 8.146], [5.687, 0.768, 6.337], [4.757, 8.522, 10.342], [3.685, 5.443, 11.957], [0.945, 8.203, 12.02], [10.448, 8.305, 8.812], [4.685, 10.138, 10.132], [10.434, 6.24, 10.436], [1.365, 6.654, 7.46], [8.922, 6.267, 7.89], [8.315, 7.653, 10.302], [2.348, 7.771, 9.717], [2.509, 8.99, 5.837], [1.029, 4.175, 16.784], [2.26, 10.498, 5.312], [9.455, 2.105, 17.062], [4.19, 7.248, 8.108], [8.236, 1.189, 9.014], [9.948, 6.637, 5.544], [6.011, 10.142, 7.478], [7.526, 5.428, 5.85], [3.924, 7.341, 9.678], [5.747, 3.474, 6.252], [6.445, 8.099, 12.186], [4.978, 2.168, 6.791], [5.823, 8.0, 14.723], [2.152, 5.842, 11.992], [4.911, 2.234, 8.434], [9.001, 5.64, 6.398], [8.058, 3.522, 14.291], [5.216, 6.1, 6.212], [1.629, 1.094, 7.735], [10.085, 1.497, 11.208], [0.963, 3.523, 7.899], [5.257, 7.784, 13.246], [9.481, 7.049, 9.314], [7.853, 7.366, 11.875], [3.405, 0.632, 15.316], [8.742, 9.421, 16.714], [4.177, 5.96, 10.469], [4.012, 3.937, 12.397], [3.602, 9.514, 15.653], [6.573, 4.87, 8.304], [2.074, 9.091, 7.39], [0.485, 0.468, 12.078], [5.814, 0.531, 10.796], [8.822, 7.977, 13.103], [6.568, 2.291, 12.796], [8.129, 2.213, 13.306], [6.244, 4.941, 6.698], [4.938, 7.596, 6.74], [1.471, 7.997, 8.385], [6.199, 8.6, 7.012], [1.042, 6.544, 5.86], [1.518, 5.007, 5.577], [0.704, 3.779, 6.296], [9.668, 9.012, 19.812], [4.618, 1.156, 16.322], [6.318, 6.5, 22.106], [9.818, 3.977, 21.916], [6.473, 3.915, 19.625], [8.068, 5.385, 22.398], [8.063, 9.264, 23.852], [8.105, 10.404, 20.16], [6.318, 3.976, 21.914], [8.069, 5.198, 20.246], [2.817, 6.5, 22.107], [9.61, 10.03, 17.994], [4.567, 5.386, 22.398], [1.066, 0.137, 22.384], [8.07, 6.825, 23.918], [8.119, 2.604, 19.915], [9.816, 1.257, 22.098], [5.387, 8.284, 17.993], [7.882, 8.13, 17.118], [3.05, 5.205, 18.21], [4.61, 5.156, 20.247], [4.565, 9.265, 23.856], [4.567, 6.824, 23.921], [1.139, 4.967, 20.097], [6.314, 9.228, 21.902], [4.565, 4.011, 23.867], [9.817, 6.502, 22.096], [4.565, 1.569, 23.912], [9.818, 9.231, 21.9], [6.318, 7.975, 23.488], [4.486, 6.603, 18.7], [4.813, 2.696, 19.718], [2.817, 9.226, 21.902], [8.22, 6.496, 18.338], [9.8, 3.801, 19.88], [2.804, 2.53, 18.282], [1.929, 1.044, 15.973], [1.066, 5.385, 22.397], [9.818, 7.973, 23.483], [1.068, 4.011, 23.869], [1.066, 1.569, 23.915], [0.895, 6.988, 16.146], [2.817, 7.974, 23.489], [2.816, 1.252, 22.096], [6.946, 2.946, 17.763], [4.319, 1.173, 18.384], [9.817, 2.718, 23.496], [6.317, 2.718, 23.494], [3.537, 0.903, 13.718], [0.996, 2.324, 17.294], [8.066, 4.011, 23.87], [9.549, 4.898, 18.186], [2.815, 3.976, 21.913], [4.449, 10.436, 20.222], [2.847, 10.297, 18.185], [4.565, 0.136, 22.382], [1.062, 6.824, 23.918], [6.316, 1.252, 22.1], [8.041, 1.247, 18.346], [3.01, 3.89, 19.749], [8.066, 1.569, 23.916], [2.84, 9.107, 19.772], [0.996, 9.824, 20.228], [4.532, 7.846, 20.253], [10.175, 7.331, 18.777], [1.066, 9.264, 23.854], [1.08, 5.93, 17.871], [8.067, 0.139, 22.383], [7.815, 7.891, 19.788], [6.322, 5.598, 18.302], [6.188, 9.16, 19.765], [2.817, 2.718, 23.492], [7.676, 0.079, 16.43], [0.014, 6.004, 13.23], [4.639, 1.841, 11.972], [2.32, 9.677, 12.508], [1.344, 9.551, 14.263], [4.818, 6.17, 12.983], [7.745, 5.794, 12.091], [3.884, 8.57, 12.916], [9.768, 8.982, 15.547], [6.206, 0.273, 18.448], [6.335, 4.42, 12.514], [8.534, 0.805, 13.912], [1.658, 9.115, 16.344], [9.264, 2.562, 12.134], [8.372, 3.767, 16.318], [2.494, 7.614, 18.398], [9.758, 6.87, 14.799], [8.62, 5.873, 16.033], [0.439, 2.352, 19.265], [9.839, 9.815, 13.451], [5.762, 9.398, 16.233]]}, "structure_after_r2SCAN": {"cell_angstrom": [10.5, 10.5, 29.0], "elements": "O O Si O Si O O O O O Si Si O O O O O O O Si O O Si O O O O O Si O O O O Si O Si O Si O O Si O O O Si O O O Si O Si Si Si Si Si O O O O O O O O O Si Si Si Si O Si O Si Hf O O O Hf Hf O O O O O O Hf Hf O O O O O O O O O O O O O O O Hf Hf O O Hf Hf O O Hf Hf O O O Hf O O Hf Hf Hf O Hf O O O O O Hf O O Hf Hf O Hf O O O O Hf Hf O O Hf Hf O O Lu Zr O O O O O O Lu O Lu O Lu O Zr O O Lu Lu", "tags": "000100110111100000111011001101010000010101100100101111111100111110000000112212212121222121111221222222112111122221221122112121122211211112121112111111111111111111111", "positions_angstrom": [[3.497, 2.172, 6.177], [4.709, 10.22, 8.504], [0.591, 2.062, 8.539], [7.472, 2.583, 9.115], [2.102, 1.363, 6.187], [1.678, 7.81, 5.079], [0.632, 2.199, 10.15], [3.262, 0.138, 10.83], [9.574, 1.588, 8.195], [8.866, 0.67, 10.436], [6.082, 3.379, 9.1], [0.601, 6.54, 11.783], [5.67, 3.61, 10.615], [1.025, 2.388, 5.522], [9.637, 4.157, 6.27], [4.038, 8.484, 5.731], [7.383, 0.137, 8.146], [5.687, 0.768, 6.337], [4.731, 8.466, 10.301], [3.554, 5.358, 11.91], [0.776, 8.154, 11.87], [10.448, 8.305, 8.812], [4.652, 10.072, 10.11], [10.352, 6.166, 10.362], [1.365, 6.654, 7.46], [8.922, 6.267, 7.89], [8.235, 7.624, 10.221], [2.323, 7.756, 9.727], [2.509, 8.99, 5.837], [0.288, 4.075, 16.494], [2.26, 10.498, 5.312], [9.129, 2.169, 17.449], [4.19, 7.248, 8.108], [8.236, 1.189, 9.014], [9.948, 6.637, 5.544], [6.011, 10.142, 7.478], [7.526, 5.428, 5.85], [3.883, 7.29, 9.662], [5.747, 3.474, 6.252], [6.273, 8.023, 12.078], [4.978, 2.168, 6.791], [5.604, 8.03, 14.585], [2.024, 5.779, 11.974], [4.911, 2.234, 8.434], [9.001, 5.64, 6.398], [7.963, 3.667, 14.154], [5.216, 6.1, 6.212], [1.629, 1.094, 7.735], [10.054, 1.546, 11.174], [0.963, 3.523, 7.899], [5.069, 7.724, 13.118], [9.457, 7.047, 9.269], [7.695, 7.345, 11.748], [3.004, 0.579, 15.112], [8.298, 9.464, 16.483], [4.078, 5.893, 10.443], [3.887, 3.854, 12.35], [3.204, 9.485, 15.555], [6.573, 4.87, 8.304], [2.074, 9.091, 7.39], [0.43, 0.495, 12.034], [5.772, 0.429, 10.836], [8.619, 8.025, 12.961], [6.518, 2.226, 12.805], [8.096, 2.29, 13.262], [6.244, 4.941, 6.698], [4.938, 7.596, 6.74], [1.471, 7.997, 8.385], [6.199, 8.6, 7.012], [1.042, 6.544, 5.86], [1.518, 5.007, 5.577], [0.704, 3.779, 6.296], [9.079, 8.956, 19.549], [4.204, 1.149, 16.09], [5.716, 6.448, 21.819], [9.216, 3.925, 21.629], [5.899, 3.901, 19.371], [7.465, 5.332, 22.111], [7.461, 9.212, 23.565], [7.509, 10.356, 19.902], [5.715, 3.923, 21.627], [7.506, 5.132, 19.971], [2.215, 6.447, 21.82], [9.113, 10.037, 17.802], [3.964, 5.333, 22.111], [0.464, 0.085, 22.097], [7.468, 6.773, 23.631], [7.584, 2.538, 19.766], [9.214, 1.204, 21.811], [4.832, 8.206, 17.754], [7.35, 8.234, 16.909], [2.36, 5.223, 17.992], [3.998, 5.122, 19.978], [3.962, 9.212, 23.569], [3.965, 6.772, 23.634], [0.49, 5.077, 19.89], [5.712, 9.176, 21.615], [3.963, 3.959, 23.58], [9.215, 6.45, 21.809], [3.963, 1.517, 23.626], [9.215, 9.179, 21.613], [5.716, 7.922, 23.202], [3.866, 6.555, 18.473], [4.229, 2.659, 19.479], [2.215, 9.173, 21.615], [7.612, 6.487, 18.05], [9.286, 3.673, 19.584], [2.513, 2.695, 17.728], [1.51, 1.072, 15.649], [0.464, 5.333, 22.11], [9.215, 7.92, 23.196], [0.466, 3.959, 23.582], [0.464, 1.516, 23.628], [0.427, 6.931, 15.918], [2.215, 7.922, 23.202], [2.214, 1.2, 21.81], [6.525, 2.961, 17.55], [3.809, 1.183, 18.126], [9.215, 2.666, 23.209], [5.714, 2.665, 23.207], [3.274, 0.782, 13.529], [0.682, 2.266, 17.075], [7.463, 3.958, 23.583], [9.007, 4.909, 18.022], [2.213, 3.923, 21.626], [3.878, 10.409, 19.935], [2.18, 10.46, 17.976], [3.963, 0.084, 22.095], [0.46, 6.772, 23.631], [5.714, 1.2, 21.813], [7.468, 1.201, 18.185], [2.318, 3.805, 19.449], [7.464, 1.517, 23.63], [2.243, 9.145, 19.492], [0.399, 9.815, 19.976], [3.912, 7.828, 19.997], [9.587, 7.328, 18.482], [0.463, 9.211, 23.568], [0.451, 5.909, 17.645], [7.464, 0.086, 22.096], [7.232, 7.851, 19.532], [5.722, 5.587, 18.075], [5.591, 9.082, 19.494], [2.214, 2.666, 23.205], [7.278, 0.178, 16.196], [-0.174, 5.99, 13.127], [4.569, 1.779, 11.911], [2.152, 9.613, 12.328], [1.085, 9.432, 14.096], [4.672, 6.097, 12.951], [7.635, 5.79, 12.085], [3.682, 8.463, 12.765], [9.377, 8.965, 15.389], [5.641, 0.186, 18.161], [6.229, 4.396, 12.529], [8.657, 1.018, 14.035], [1.229, 9.019, 16.161], [9.2, 2.612, 12.064], [8.243, 3.76, 16.228], [1.91, 7.688, 18.102], [9.34, 6.82, 14.572], [8.151, 5.906, 15.912], [0.516, 2.617, 19.215], [9.662, 9.853, 13.319], [5.357, 9.417, 16.08]]}, "run_times": ["melt and quench of 2 cells with the learned potential PET-MAD, 64 runs (165 atoms): 2,137 to 4,841 s each on 4 vCPUs (AMD EPYC, Intel Xeon).", "r²SCAN relaxation, 127 runs (165 atoms): 140 to 736 s each on 16 vCPUs (AMD EPYC, Intel Xeon).", "HSE06 single point, 4 runs (165 atoms): 404 to 910 s each on 16 vCPUs (AMD EPYC, Intel Xeon)."]}